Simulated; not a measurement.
{"formula": "Ti4Mo3Pd", "space_group": "Pmmm", "property": "orbital make-up of the electronic states", "method": {"name": "r²SCAN, with Löwdin's projections of the states", "program": "our DFT code", "known_error": "In our tests on 61 crystals, our DFT code and VASP agreed within 0.05 eV on a centre and 1 point on a share nine times in ten, but another choice of orbitals often changes a share by 10 to 60% of itself, and typically moves a centre by 0.1 eV, or by 0.3 for an early metal's d and 0.7 for a metal's p."}, "notes": ["Our DFT code projects the states on free atoms' orbitals, made orthogonal by Löwdin's method, and our own script averages over energy, so counts and shares are approximate.", "A shell's centre is the mean energy of the middle 80% of its filled states, over all its element's atoms, and its marks are the means around their 10% and 90% points. Its count includes its share of the bonds, so a formally empty shell has one too.", "Energies are from the Fermi level, and states are counted down to −12 eV, or −17 for Ti 3d and Mo 4d. A shell may have gaps between its marks, so its centre is a mean and needn't be a level. Weight in a distant band can pull a mark far out, and the centre too.", "Densities of states are of both spins, and are converged to about 5%, except beside narrow peaks and in dips. Those at the Fermi level are averaged over about 0.1 eV, so beside a steep edge they take in its tail.", "The rest of the states lies in shells that aren't named, such as most elements' outer s, or in no orbital, as between the atoms. Most metals' empty p shells aren't projected on, so their neighbours' counts and shares take in part of that weight."], "structure": {"cell": {"a": 3.156, "b": 4.533, "c": 8.725}, "sites": [["Ti", "1a", 0, 0, 0], ["Ti", "1c", 0, 0, 0.5], ["Ti", "2r", 0, 0.5, 0.2451], ["Mo", "1f", 0.5, 0.5, 0], ["Mo", "2s", 0.5, 0, 0.2528], ["Pd", "1h", 0.5, 0.5, 0.5]], "relaxed_in": "r²SCAN", "starting_structure": "a calculated one from the Alexandria database"}, "values": {"filled_shells": {"Ti 3d": {"electrons_per_atom": 2.8, "centre_eV": -1.53, "lower_mark_eV": -3.6, "upper_mark_eV": -0.2}, "Mo 4d": {"electrons_per_atom": 5.5, "centre_eV": -1.68, "lower_mark_eV": -3.4, "upper_mark_eV": -0.4}, "Pd 4d": {"electrons_per_atom": 9.2, "centre_eV": -3.96, "lower_mark_eV": -4.6, "upper_mark_eV": -2.3}}, "states_at_the_fermi_level_per_eV_per_atom": 1.05, "mean_states_per_eV_per_atom_in_ranges_from_the_fermi_level": {"−1.5 to 0 eV": 1.31, "−0.3 to 0 eV": 1.35, "0 to 0.3 eV": 0.85, "0 to 1.5 eV": 0.72}, "shares_at_the_fermi_level_percent": {"Ti 3d": 43, "Mo 4d": 37, "Pd 4d": 2, "the rest": 17}, "states_at_the_fermi_level_per_eV_per_atom_of_its_element": {"Ti 3d": 0.91, "Mo 4d": 1.05, "Pd 4d": 0.18}}, "ground_state": {"method": "r²SCAN", "program": "our DFT code", "energy_above_hull_meV_per_atom": 53, "magnetic_order": "none"}, "notes_on_the_results": {"notes": ["Within 1.5 eV of the Fermi level the density of states, per eV and atom and averaged over about 0.1 eV, is highest (1.53) at −0.40 eV. Within 1.5 eV of the Fermi level it is lowest (0.51) at the upper end of that range."]}, "run_times": {"this_property": ["Our DFT code, r²SCAN single point with density of states (8 atoms, 352 k-points, 2,520-point k-mesh for the density of states): 15 s on 16 vCPUs (AMD EPYC)."]}}